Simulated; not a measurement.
{"formula": "K2Na2US4", "space_group": "C2/m", "property": "band gap", "method": {"name": "HSE06, without phonons or spin–orbit coupling", "program": "dft", "known_error": "We have no test on such magnets, and in our tests on four magnetic dioxides of actinides HSE06 missed the measured gap by 0.3 eV on average."}, "notes": ["Whether the gap is direct is judged in the zone of the magnetic cell, which is twice as large as the crystal's primitive cell and folds its bands.", "Spin–orbit coupling, which is left out, splits a partly filled f shell, and may change this gap markedly.", "The remaining notes are on the crystal's structure and ground state.", "A partly filled 5f shell has several states in r²SCAN, and a calculation can end in one that is up to 0.1 eV per atom above the lowest, with another gap and another ranking of the magnetic orders.", "The ground state's moments on uranium are the spins alone, without the orbital moments that spin–orbit coupling brings. The real moments on uranium, and their order, may be quite different, or they may vanish.", "r²SCAN puts the filled 5f levels of uranium too high and the empty ones too low, so the real gap may be much wider than r²SCAN's.", "r²SCAN+rVV10 can choose the wrong magnetic order, or give one to a crystal that really has none."], "structure": {"cell": {"a": 14.652, "b": 4.244, "c": 10.409, "beta": 127.19}, "sites": [["K", "4i", 0.1774, 0, 0.7954], ["Na", "4i", 0.3523, 0, 0.6188], ["U", "2a", 0, 0, 0], ["S", "4i", 0.2094, 0, 0.2859], ["S", "4i", 0.4331, 0, 0.102]], "relaxed_in": "r²SCAN+rVV10", "starting_structure": "a calculated one from the Alexandria database"}, "values": {"band_gap_eV": 2.87, "gap_type": "indirect", "least_direct_gap_eV": 2.93, "band_gap_with_spin_orbit_eV": null}, "ground_state": {"method": "r²SCAN+rVV10", "program": "dft", "energy_above_hull_meV_per_atom": 56, "band_gap_eV": 1.01, "band_gap_with_spin_orbit_eV": 0.83, "magnetic_order": "antiferromagnetic"}, "notes_on_the_results": {"notes": ["HSE06 with spin–orbit coupling isn't set up here for magnets. The change that the coupling makes in r²SCAN+rVV10 would leave a gap of 2.69 eV, but what it does to this partly filled shell there needn't hold in HSE06."]}, "run_times": {"this_property": ["HSE06 single point with band energies, 2 runs (18 atoms, 18 k-points, bands at 6 k-points, spin-polarised): 12 to 17 min each on 32 vCPUs (Intel Xeon).", "PBEsol+U single point, 2 runs (18 atoms, 8 k-points, spin-polarised): 16 s to 3.1 min each on 4 vCPUs (Intel Xeon).", "PBEsol+U search for the lowest filling of the orbitals (18 atoms, 8 k-points, spin-polarised, light settings): 4.2 min on 4 vCPUs (Intel Xeon).", "Together these used 16 vCPU-hours."]}}